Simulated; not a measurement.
{"formula": "Ba3Al2O5Cl2", "space_group": "I2_13", "property": "relaxed structure and formation energy", "method": {"name": "r²SCAN", "program": "dft", "known_error": "On oxides and halides in our tests, it missed measured formation enthalpies by 0.07 eV per atom and volumes by 1% on average. Its competing phases and elements may have used any of our builds. Put on one zero, their energies agreed within 0.13 meV per atom in nine of ten, but about one magnetic run in fifty ended in another state."}, "notes": ["A learned potential took the relaxation's first steps, and DFT finished it. No distortion of lower symmetry was looked for, except any that an order of spins or orbitals brings, so the crystal may be unstable against one.", "The hull is built from a list of measured and predicted phases of these elements, in the same method. Most of those were relaxed by a learned potential and then loosely by DFT, which in a few left the potential's cell as it was.", "A label such as O1 counts that element's sites, in the structure's order.", "The formation energy is relative to bcc Ba, fcc Al, O₂ molecules and Cl₂ molecules.", "Our list of phases has no other structure of this formula, so none was compared.", "The gap in r²SCAN is typically 20 to 30% too narrow, by our tests."], "structure": {"cell": {"a": 9.748}, "sites": [["Ba", "12b", 0.4062, 0, 0.25], ["Al", "8a", 0.0952, 0.0952, 0.0952], ["O", "8a", 0.4928, 0.4928, 0.4928], ["O", "12b", 0.1282, 0, 0.25], ["Cl", "8a", 0.3079, 0.3079, 0.3079]], "relaxed_in": "r²SCAN", "before_relaxation": {"source": "a guess, made by putting other elements into another crystal's structure, and relaxing or resizing it with learned potentials", "space_group": "I2_13", "cell": {"a": 9.751}, "sites": [["Ba", "12b", 0.4065, 0, 0.25], ["Al", "8a", 0.0954, 0.0954, 0.0954], ["O", "8a", 0.4929, 0.4929, 0.4929], ["O", "12b", 0.1286, 0, 0.25], ["Cl", "8a", 0.3076, 0.3076, 0.3076]]}}, "values": {"formation_energy_eV_per_atom": -3.195, "energy_above_hull_meV_per_atom": 0, "cohesive_energy_eV_per_atom": 5.7, "band_gap_eV": 4.97, "gap_is_direct": true, "least_direct_gap_eV": 4.97, "density_g_per_cm3": 4.42, "volume_Å3_per_atom": 19.3, "magnetic_order": "none", "dimensions_of_bonding": 3, "is_polar": false, "nearest_neighbours_Å": {"Al–O": 1.73, "Ba–O": 2.56, "O–Cl": 3.12}, "neighbours": {"Ba": "5 O (2 at 2.56, 1 at 2.71 and 2 at 3.13 Å) and 4 Cl (2 at 3.20 and 2 at 3.40 Å)", "Al": "4 O (1 at 1.73 and 3 at 1.80 Å) [AlO₄ tetrahedron]", "O1": "1 Al at 1.73 Å and 3 Ba at 2.56 Å", "O2": "2 Al at 1.80 Å (159° apart) and 3 Ba (1 at 2.71 and 2 at 3.13 Å)", "Cl": "1 O at 3.12 Å and 6 Ba (3 at 3.20 and 3 at 3.40 Å)"}, "shortest_distances_of_other_pairs_Å": {"Ba–Al": 3.49, "Al–Al": 3.54}, "lowest_mixture_of_other_formulas": [{"formula": "Ba3Al4O9", "space_group": "P-1", "share_of_atoms": 0.622, "formation_energy_eV_per_atom": -3.273, "structure_is_by_analogy": true}, {"formula": "Ba4OCl6", "space_group": "P6_3mc", "share_of_atoms": 0.306, "formation_energy_eV_per_atom": -2.983, "structure_is_from": "the Materials Project"}, {"formula": "Ba4Al2O7", "space_group": "Cmce", "share_of_atoms": 0.072, "formation_energy_eV_per_atom": -3.105, "structure_is_from": "the Materials Project"}], "energy_above_that_mixture_meV_per_atom": -23}, "notes_on_the_results": {"notes": ["Through its 5 O and 4 Cl, Ba shares faces with 4 Ba, edges with 6 Ba and 4 Al, and corners with 6 Ba. Through its 4 O, Al shares edges with 6 Ba, and corners with 3 Al (Al–O–Al 159°).", "The relaxed crystal is itself among the listed phases, one built by analogy with a form of Sr₃Al₂O₅Cl₂.", "No moments survive from a start with parallel spins.", "The band gap is direct, at Γ. The valence bands are as high at N, to within 0.01 eV."]}, "run_times": {"relaxation_and_ground_state": ["The learned potential PET-MAD, first guess at the structure, which DFT may not use (24 atoms): 14 s on 4 vCPUs (Intel Xeon).", "r²SCAN single point, 2 runs (24 atoms): 29 s (3×3×3 k-mesh, spin-polarised) and 32 s (5×5×5 k-mesh) on 4 vCPUs (Intel Xeon).", "r²SCAN relaxation (24 atoms, 3×3×3 k-mesh, 4 steps): 34 s on 4 vCPUs (Intel Xeon).", "r²SCAN single point with band energies (24 atoms, 3×3×3 k-mesh, bands at 25 k-points): 20 s on 16 vCPUs (Intel Xeon).", "r²SCAN single point with band energies (24 atoms, 3×3×3 k-mesh, bands at 16 k-points): 36 s on 4 vCPUs (Intel Xeon).", "Together these used 15 vCPU-minutes."]}}